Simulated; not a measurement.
{"formula": "(NH4)2SnP4O13", "space_group": "P-1", "property": "effective masses", "method": {"name": "r²SCAN+rVV10 without spin–orbit coupling or phonons, as the bare bands' conductivity masses, averaged over each edge's carriers at 300 K", "program": "The DFT code and BoltzTraP2 26.3.1", "known_error": "We have no test on bands as narrow as its holes', whose masses depend strongly on the functional, and whose real carriers often hop as small polarons, while in our tests the electrons' masses of 12 semiconductors were 8% off HSE06's."}, "notes": ["A carrier's mass is the harmonic mean over directions.", "The distance to the next band is the least at one k-point, among the states within 0.1 eV of the edge.", "A density-of-states mass gives the effective density of states at 300 K, and can lie under the conductivity mass where a band isn't parabolic.", "Values are capped at 50 mₑ. A heavier mass is only rough, and the interpolation's noise can make it far too light.", "The remaining notes are on the crystal's structure and ground state.", "The gap in r²SCAN+rVV10 is typically 20 to 30% too narrow, by our tests."], "values": {"electron_mass_mₑ": 0.82, "electron_masses_by_direction_mₑ": {"at 15° from a": 0.63, "at 15° from [1−10]": 0.81, "at 12° from the normal to the ab plane": 1.2}, "electron_mass_within_layers_mₑ": 0.71, "electron_density_of_states_mass_mₑ": 0.8, "effective_density_of_conduction_states_at_300_K_per_cm3": 1.8e+19, "conduction_bottom_at": "Γ", "distance_to_the_next_conduction_band_eV": 0.09, "hole_mass_mₑ": 43, "hole_masses_by_direction_mₑ": {"at 12° from b": 20, "at 12° from the normal to the bc plane": "over 50", "at 3° from the normal to the ab plane": "over 50"}, "hole_mass_within_layers_mₑ": 30, "hole_density_of_states_mass_mₑ": 17, "effective_density_of_valence_states_at_300_K_per_cm3": 1.8e+21, "valence_top_at": "Γ", "distance_to_the_next_valence_band_eV": 0.01}, "structure": {"cell": {"a": 5.07, "b": 7.996, "c": 14.896, "alpha": 83.94, "beta": 84.12, "gamma": 80.18}, "sites": [["N", "2i", 0.1869, 0.2314, -0.0041], ["N", "2i", 0.2388, 0.1613, 0.4687], ["H", "2i", 0.0055, 0.7176, 0.9802], ["H", "2i", 0.2062, 0.2401, 0.4111], ["H", "2i", 0.0683, 0.1804, 0.5131], ["H", "2i", 0.1983, 0.2199, 0.928], ["H", "2i", 0.2438, 0.1123, 0.0293], ["H", "2i", 0.3272, 0.3033, 0.0081], ["H", "2i", 0.2679, 0.0365, 0.4528], ["H", "2i", 0.4046, 0.1831, 0.4974], ["Sn", "2i", 0.0422, 0.4407, 0.7417], ["P", "2i", 0.1805, 0.8279, 0.7118], ["P", "2i", 0.1839, 0.9146, 0.1893], ["P", "2i", 0.3905, 0.7219, 0.3583], ["P", "2i", 0.4721, 0.5955, 0.8473], ["O", "2i", 0.0278, 0.2019, 0.8041], ["O", "2i", 0.0266, 0.1002, 0.207], ["O", "2i", 0.0585, 0.6816, 0.6826], ["O", "2i", 0.2471, 0.5765, 0.3394], ["O", "2i", 0.2224, 0.4597, 0.1575], ["O", "2i", 0.2409, 0.9584, 0.6398], ["O", "2i", 0.2866, 0.8048, 0.4428], ["O", "2i", 0.3416, 0.4498, 0.8205], ["O", "2i", 0.308, 0.343, 0.6424], ["O", "2i", 0.3587, 0.6635, 0.9342], ["O", "2i", 0.3502, 0.9298, 0.103], ["O", "2i", 0.3582, 0.8646, 0.2731], ["O", "2i", 0.4362, 0.7453, 0.7636]], "relaxed_in": "r²SCAN+rVV10", "starting_structure": "a calculated one from the Materials Project"}, "ground_state": {"method": "r²SCAN+rVV10", "program": "dft", "energy_above_hull_meV_per_atom": 0, "magnetic_order": "none"}, "notes_on_the_results": {"notes": ["Holes, whose edge lies at Γ: 20.4 mₑ at 12° from b, 56 at 12° from the normal to the bc plane and 280 at 3° from the normal to the ab plane, with a harmonic mean of 42.6. Within the layers the mass runs from 20.4 mₑ at 12° from b to 56 at 13° from the normal to the bc plane, with a harmonic mean of 29.9, or 28.9 with the heavier counted as 50. Their density-of-states mass, with all bands and valleys, is 17.2 mₑ. At the edge's own wavevector, the next band lies 0.02 eV lower. Among the states within 0.1 eV of the edge, that vertical distance falls to about 0.01 eV."]}, "run_times": {"this_property": ["r²SCAN+rVV10 single point with band energies, 6 runs (56 atoms, 18 k-points): from 13 s (bands at 1 k-point) to 1.9 min (bands at 320 k-points) on 16 vCPUs (AMD EPYC), summing to 6.4 min.", "BoltzTraP2, band interpolation and Boltzmann transport (56 atoms, 13 bands, 403 irreducible k-points): 9 s on 4 vCPUs (AMD EPYC).", "Together these used 1.7 vCPU-hours."]}}